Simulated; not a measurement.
{"formula": "La2(HPO3)3·2H2O", "space_group": "P-1", "property": "lattice thermal conductivity", "of": {"temperature_K": 300}, "method": {"name": "the phonons' Boltzmann equation with three-phonon, four-phonon and isotope scattering, and wave-like tunnelling between branches, on forces from r²SCAN", "program": "The DFT code, phono3py 4.13 and FourPhonon 1.3, with our own scripts for the force constants", "known_error": "In our tests near 300 K, some in PBEsol, crystals that were too anharmonic for this method or had imaginary modes came out at 0.3 to 4 times the measured value."}, "notes": ["The crystal is taken as perfectly ordered, and any mixing of its elements on one kind of site, as in a solid solution, would usually lower the conductivity, and greatly if their masses differ widely.", "An element's sites are numbered in the order in which the structure lists them.", "Wavevectors q are in the reciprocal axes of the conventional cell.", "The remaining notes are on the crystal's structure and ground state.", "The gap in r²SCAN is typically 20 to 30% too narrow, by our tests."], "caution": "Some of these results are doubtful; see the notes after them.", "structure": {"cell": {"a": 8.2, "b": 8.379, "c": 9.477, "alpha": 62.4, "beta": 68.06, "gamma": 75.33}, "sites": [["La", "2i", 0.0978, 0.0704, 0.1384], ["La", "2i", 0.3098, 0.7227, 0.5094], ["H", "2i", -0.026, 0.4762, 0.8701], ["H", "2i", 0.0671, 0.3905, 0.6113], ["H", "2i", 0.2608, 0.3277, 0.6034], ["H", "2i", 0.1714, 0.6117, 0.964], ["H", "2i", 0.2423, 0.3417, 0.3397], ["H", "2i", 0.4246, 0.5806, 0.1072], ["H", "2i", 0.4587, 0.8757, 0.8391], ["P", "2i", 0.1238, 0.2159, 0.3949], ["P", "2i", 0.3302, 0.9727, 0.7583], ["P", "2i", 0.5069, 0.3259, 0.8399], ["O", "2i", -0.0089, 0.8112, 0.4279], ["O", "2i", -0.0042, 0.7051, 0.7204], ["O", "2i", 0.0646, 0.6402, 0.0406], ["O", "2i", 0.1737, 0.4348, 0.5946], ["O", "2i", 0.1669, 0.0238, 0.884], ["O", "2i", 0.2273, 0.0472, 0.372], ["O", "2i", 0.2722, 0.8461, 0.7142], ["O", "2i", 0.3355, 0.2609, 0.9726], ["O", "2i", 0.3493, 0.8226, 0.1909], ["O", "2i", 0.4087, 0.1412, 0.6109], ["O", "2i", 0.4817, 0.4597, 0.6694]], "relaxed_in": "r²SCAN", "starting_structure": "a calculated one from the Materials Project"}, "values": {"conductivity_W_per_m_K": null}, "ground_state": {"method": "r²SCAN", "program": "dft", "energy_above_hull_meV_per_atom": 31, "magnetic_order": "none"}, "notes_on_the_results": {"notes": ["The conductivity isn't settled, since at 300 K the calculated widths of its phonons are on average 89.5% of their frequencies, counting none as over 100%, and we trust this perturbation theory only up to 8%. Without four-phonon scattering, whose calculated rates are unsure once they are so high, the mean width would be 9.7%. The fitted force constants give no imaginary phonon.", "The mesh of phonons is too coarse for it. The solution itself came to 1.16 W/(m K), as a mean over directions. That and the figures below may be far off, and count as no values. In our tests, crystals that were too anharmonic mostly came out at 0.4 to 0.9 times their measured conductivities, but CuI at 4 times. The force constants were fitted to the forces in 142 randomly displaced supercells, with Born charges found by perturbation theory with r²SCAN.", "By direction, the solution came to 1.30 W/(m K) along a, 1.04 along b and 0.94 along c, and its principal values are 0.91, 1.06 and 1.50. The lowest lies 15° from c.", "The heat capacity is 2.07 MJ/(m³ K). In displacements as large as classical thermal motion's, the cubic forces are 16% of the harmonic ones. The strongest bonds set that figure, which says little of a loosely held atom. Over all the modes, most of which carry little heat, the phonons' widths are on average 89.5% of their frequencies, and would be 9.7% without four-phonon scattering. Four-phonon collisions make 85% of the scattering of those that carry the heat.", "Half of the heat is carried by phonons below 59 cm⁻¹, and nine tenths below 1133, in a spectrum that reaches 3782 and whose widest gap runs from 2516 to 3307. Half is carried by free paths of over 0.27 nm, in modes that hold 0.67% of the heat capacity. Half is carried by phonons that are faster than 2.1 km/s, and half by those that live longer than 0.16 ps. These medians follow whichever modes still carry the heat, so more scattering can raise them.", "By frequency, in steps of 200 cm⁻¹ from zero, the shares of the heat are 64, 4, 2, 0, 1 and 29%. By branch, counted from the lowest at each wavevector, the first 6 carry 14, 29, 7, 1, 1 and 0%, and the other 132 together 48%.", "These are the 8 modes with the largest shares of the heat on this mesh of 75 wavevectors, each with its number of equivalent wavevectors, its frequency, speed and lifetime, and their joint share: branch 2 at q = (0, 1/5, 1/5), ×2, 25 cm⁻¹, 2.8 km/s, 0.75 ps, 16.3%; branch 1 at q = (1/5, 0, 0), ×2, 18 cm⁻¹, 2.3 km/s, 0.31 ps, 4.3%; branch 3 at q = (1/5, 0, 0), ×2, 38 cm⁻¹, 3.9 km/s, 0.09 ps, 3.6%; branch 2 at q = (1/5, 0, 0), ×2, 23 cm⁻¹, 3.0 km/s, 0.12 ps, 2.9%; branch 1 at q = (0, 1/5, 1/5), ×2, 20 cm⁻¹, 2.1 km/s, 0.21 ps, 2.6%; branch 2 at q = (1/5, 1/5, 1/5), ×2, 30 cm⁻¹, 2.8 km/s, 0.09 ps, 2.1%; branch 2 at q = (0, 0, 1/3), ×2, 39 cm⁻¹, 2.6 km/s, 0.08 ps, 1.9%; branch 1 at q = (1/5, 0, 1/3), ×2, 28 cm⁻¹, 2.0 km/s, 0.12 ps, 1.7%. The modes nearest Γ also stand for the longer waves that the mesh misses, so their shares, and those of the lowest frequencies, depend on the mesh. The four-phonon rates are sampled at random, so the lifetime and share of a mode that is scattered mostly that way can be far off.", "It would be 26% higher without four-phonon scattering, the same with one isotope of each element, and the same by relaxation times. Tunnelling between modes gives 99% of it, or 1.1 W/(m K), which is left out of the shares of the heat above. In grains of 100 nm, whose walls scatter every phonon, it is 1.16 W/(m K), or 100% as much. That includes 1.1 W/(m K) of tunnelling, which was calculated again with the walls' scattering added to the modes' widths. Of the heat in those grains, tunnelling aside, half is carried below 59 cm⁻¹ and nine tenths below 1133, and the lowest three branches carry 50%. With tunnelling, the conductivity within such a grain is 1.30 W/(m K) along a, 1.04 along b and 0.94 along c. Tunnelling isn't calculated again for the mean values without four-phonon scattering and with one isotope of each element, but is held at 1.1 W/(m K).", "By the fitted force constants, the lowest optical mode at Γ is 69 cm⁻¹, with 49% of its kinetic energy on La (25% on La1 and 24% on La2) and 43% on O; and the lowest mode of the waves that double the cell, at q = (1/2, 1/2, 1/2), is 30 cm⁻¹, with 52% of its kinetic energy on La (31% on La2 and 21% on La1), 31% on O and 14% on P. Under 40 cm⁻¹ the fit can be off by tens of cm⁻¹, and can hide a weak instability. A mode can be low because its atoms are heavy, so these shares needn't show which atom is held most loosely.", "At 300 K its phonons are strongly damped. Heat then also shifts their frequencies, which is left out, and can change the value by a third or more. The widths and the four-phonon share may be too high, and the conductivity too low, since the crystal has stiff bonds, with phonons up to 3782 cm⁻¹, and where such bonds swing, as in a molecular ion, this method can overstate four-phonon scattering. Hydrogen's zero-point motion is large, and its effect on the force constants is left out. In our test, r²SCAN gave LiH 1.5 times its measured conductivity, and NaH 3 times a pressed pellet's.", "A separate calculation of its harmonic spectrum, by frozen waves, found no imaginary mode at its own wavevectors."]}, "run_times": {"this_property": ["Drawing of randomly displaced supercells: 11 s on 4 vCPUs (AMD EPYC).", "r²SCAN single point, 146 runs: from 6 s (184 atoms, 1 k-point) to 1.7 min (230 atoms, 4 k-points) on 16 vCPUs, summing to 76 min.", "r²SCAN DFPT permittivity and Born charges with their ground state (46 atoms, 3×3×3 k-mesh, further k-points of its own for the field's response): 43 s on 16 vCPUs (Intel Xeon).", "phono3py and FourPhonon, phonon Boltzmann transport with three-phonon scattering and randomly sampled four-phonon processes, after a fit of force constants to given forces (46 atoms, 75 three-phonon q-points): 94 min on 16 vCPUs (Intel Xeon).", "Together these used 46 vCPU-hours."]}}